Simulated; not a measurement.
{"formula": "Cs2ZnCl4", "space_group": "Pnma", "property": "relaxed structure and formation energy", "method": {"name": "r²SCAN+rVV10", "program": "dft", "known_error": "On compounds with a large volume per atom in our tests, it missed measured formation enthalpies by 0.06 eV per atom and volumes by 1.7% on average. Its competing phases and elements may have used one too. Put on one zero, their energies agreed within 0.13 meV per atom in nine of ten, but about one magnetic run in fifty ended in another state."}, "notes": ["A learned potential took the relaxation's first steps, and DFT finished it. No distortion of lower symmetry was looked for, except any that an order of spins or orbitals brings, so the crystal may be unstable against one.", "The hull is built from a list of measured and predicted phases of these elements, in the same method. Most of those were relaxed by a learned potential and then loosely by DFT, which in a few left the potential's cell as it was.", "A label such as Cs1 counts that element's sites, in the structure's order.", "The formation energy is relative to bcc Cs, hcp Zn and Cl₂ molecules.", "The gap of a halide in r²SCAN+rVV10 is typically 25 to 35% too narrow, by our tests."], "caution": "Some of these results are doubtful; see the notes after them.", "structure": {"cell": {"a": 9.736, "b": 7.266, "c": 12.682}, "sites": [["Cs", "4c", 0.0255, 0.25, 0.1695], ["Cs", "4c", 0.3592, 0.25, 0.8978], ["Zn", "4c", 0.2613, 0.25, 0.5793], ["Cl", "4c", 0.1891, 0.25, 0.41], ["Cl", "4c", 0.4914, 0.25, 0.6046], ["Cl", "8d", 0.1699, -0.0028, 0.6544]], "relaxed_in": "r²SCAN+rVV10", "before_relaxation": {"source": "a calculated one from the Materials Project", "space_group": "Pnma", "cell": {"a": 9.791, "b": 7.413, "c": 13.027}, "sites": [["Cs", "4c", 0.0185, 0.25, 0.175], ["Cs", "4c", 0.3634, 0.25, 0.9051], ["Zn", "4c", 0.2662, 0.25, 0.5784], ["Cl", "4c", 0.1844, 0.25, 0.4149], ["Cl", "4c", 0.4961, 0.25, 0.595], ["Cl", "8d", 0.1781, 0.0009, 0.6536]]}}, "values": {"formation_energy_eV_per_atom": -2.043, "energy_above_hull_meV_per_atom": 0, "cohesive_energy_eV_per_atom": 3.26, "band_gap_eV": 5.33, "gap_is_direct": true, "least_direct_gap_eV": 5.33, "density_g_per_cm3": 3.5, "volume_Å3_per_atom": 32.04, "magnetic_order": "none", "dimensions_of_bonding": 3, "is_polar": false, "nearest_neighbours_Å": {"Zn–Cl": 2.25, "Cs–Cl": 3.43}, "neighbours": {"Cs1": "9 Cl at 3.43 to 3.73 Å", "Cs2": "11 Cl at 3.58 to 4.04 Å and 1 Zn at 3.93 Å", "Zn": "4 Cl (2 at 2.25 and 2 at 2.26 Å) [ZnCl₄ tetrahedron, angles 106 to 116°]", "Cl1": "1 Zn at 2.26 Å and 5 Cs at 3.43 to 4.03 Å", "Cl2": "1 Zn at 2.26 Å and 5 Cs at 3.49 to 3.94 Å", "Cl3": "1 Zn at 2.25 Å and 5 Cs at 3.44 to 4.04 Å"}, "lowest_mixture_of_other_formulas": [{"formula": "Cs3ZnCl5", "space_group": "I4/mcm", "share_of_atoms": 0.643, "formation_energy_eV_per_atom": -2.111, "structure_is_from": "the Materials Project"}, {"formula": "CsZnCl3", "space_group": "Pnma", "share_of_atoms": 0.357, "formation_energy_eV_per_atom": -1.867, "structure_is_from": "our own calculations"}], "energy_above_that_mixture_meV_per_atom": -19}, "measured": ["Measured: density 3.329 g/cm³ (pycnometry).", "Measured: formation enthalpy -1340.5 kJ/mol (298.2 K, solution calorimetry).", "Measured: formation enthalpy -1340.5 kJ/mol, or -1.9847 eV/atom (298.2 K, solution calorimetry)."], "notes_on_the_results": {"notes": ["Learned potentials relaxed some other structures of this formula and put them higher, and DFT didn't calculate them, so one may still be lower.", "No moments survive from a start with parallel spins.", "The band gap is direct, at Γ."]}, "run_times": {"relaxation_and_ground_state": ["r²SCAN+rVV10 single point, 2 runs (28 atoms): 13 s (12 k-points, spin-polarised) and 14 s (54 k-points) on 16 vCPUs (AMD EPYC).", "r²SCAN+rVV10 relaxation (28 atoms, 12 k-points, 5 steps): 16 s on 16 vCPUs (AMD EPYC).", "r²SCAN+rVV10 single point with band energies, 2 runs (28 atoms, 12 k-points): 10 s (bands at 4 k-points) and 29 s (bands at 47 k-points) on 16 vCPUs (AMD EPYC).", "Together these used 22 vCPU-minutes."]}}